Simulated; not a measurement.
{"formula": "FePdPtCu", "space_group": "I-4m2", "property": "magnetic ground state among collinear orders", "method": {"name": "r²SCAN", "program": "dft", "known_error": "On metals of V to Ni other than oxides and halides in our tests, it told rightly whether a magnet has a net moment or is an antiferromagnet in 82 of 96, made strong magnets' net moments 14% too large on average, and gave moments to 13 of 22 that have no magnetic order. Its competing phases and elements may have used any of our builds. Put on one zero, their energies agreed within 0.13 meV per atom in nine of ten, but about one magnetic run in fifty ended in another state."}, "notes": ["The moments are spins alone, and a site's is that within a sphere whose radius is about 0.4 of its atom's shortest bond.", "The values with spin–orbit coupling rest on a further run, with no atom moved and the spins started along c. All the others leave it out.", "Moments that are too large can reverse the polarisation's sign, as they do in iron.", "In our tests r²SCAN made most magnetic metals' net moments too large, a few by over half. A weak moment can be several times too large, and even a large one may not be real."], "caution": "Some of these results are doubtful; see the notes after them.", "values": {"magnetic_order": "ferromagnetic", "kind_of_order_is_decided_in_this_method": true, "net_moment_μB_per_formula_unit": 4.01, "magnetisation_T": 0.86, "site_moments_μB": {"Fe": 3.45, "Pd": 0.3, "Pt": 0.36, "Cu": 0.04}, "spin_polarisation_at_fermi_level_percent": -43, "with_spin_orbit": {"sizes_of_spin_moments_μB": {"Fe": 3.44, "Pd": 0.3, "Pt": 0.36}, "net_spin_moment_μB_per_formula_unit": 4.01}, "without_it_on_the_same_k_points": {"sizes_of_spin_moments_μB": {"Fe": 3.45, "Pd": 0.3, "Pt": 0.36}, "net_spin_moment_μB_per_formula_unit": 4.04}, "list_of_orders": [{"order": "parallel spins", "energy_meV_per_magnetic_atom": 0}, {"order": "spins opposed in none of the Fe–Fe pairs at 3.95 Å, all at 4.46 Å and none at 6.96 Å", "energy_meV_per_magnetic_atom": 92}, {"order": "spins opposed in none of the Fe–Fe pairs at 3.95 Å, half at 4.46 Å and all at 6.96 Å", "energy_meV_per_magnetic_atom": 92}, {"order": "spins opposed in half of the Fe–Fe pairs at 3.95 Å, 3/4 at 4.46 Å and none at 6.96 Å", "energy_meV_per_magnetic_atom": 122}, {"order": "spins opposed in all of the Fe–Fe pairs at 3.95 Å, half at 4.46 Å and all at 6.96 Å", "energy_meV_per_magnetic_atom": 137}]}, "structure": {"cell": {"a": 3.953, "c": 6.954}, "sites": [["Fe", "2a", 0, 0, 0], ["Pd", "2c", 0, 0.5, 0.25], ["Pt", "2d", 0, 0.5, 0.75], ["Cu", "2b", 0, 0, 0.5]], "relaxed_in": "r²SCAN", "starting_structure": "a calculated one from the Alexandria database"}, "ground_state": {"method": "r²SCAN", "program": "dft", "energy_above_hull_meV_per_atom": 0}, "notes_on_the_results": {"notes": ["By their coarse meshes of k-points, the list's energies can be several meV off.", "The polarisation is averaged over about 0.1 eV, and is negative since it favours the minority spin.", "This is the lowest state found from ten collinear starts. The list's distances and energies, per Fe, are from rougher runs with fewer k-points, on the structure relaxed from parallel spins. With the two compared states relaxed and with the full k-points, the best other state lies 86 meV per Fe higher. The list leaves out further states, from +143 up."]}}